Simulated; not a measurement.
{"formula": "Hf3Ni12Ga", "space_group": "P4/mmm", "property": "orbital make-up of the electronic states", "method": {"name": "r²SCAN, with Löwdin's projections of the states", "program": "our DFT code", "known_error": "In our tests on 61 crystals, our DFT code and VASP agreed within 0.05 eV on a centre and 1 point on a share nine times in ten, but another choice of orbitals often changes a share by 10 to 60% of itself, and typically moves a centre by 0.1 eV, or by 0.3 for an early metal's d and 0.7 for a metal's p."}, "notes": ["Our DFT code projects the states on free atoms' orbitals, made orthogonal by Löwdin's method, and our own script averages over energy, so counts and shares are approximate.", "A shell's centre is the mean energy of the middle 80% of its filled states, over all its element's atoms, and its marks are the means around their 10% and 90% points. Its count includes its share of the bonds, so a formally empty shell has one too.", "Energies are from the Fermi level, and states are counted down to −12 eV, or −17 for Hf 5d, Ga 4s and Ga 4p. A shell may have gaps between its marks, so its centre is a mean and needn't be a level. Weight in a distant band can pull a mark far out, and the centre too.", "Densities of states are of both spins, and are converged to about 5%, except beside narrow peaks and in dips. Those at the Fermi level are averaged over about 0.1 eV, so beside a steep edge they take in its tail.", "The rest of the states lies in shells that aren't named, such as most elements' outer s, or in no orbital, as between the atoms. Most metals' empty p shells aren't projected on, so their neighbours' counts and shares take in part of that weight.", "These states are calculated without spin–orbit coupling, which would split Hf 5d."], "caution": "The crystal's structure or ground state is in some doubt; see the notes after the results.", "structure": {"cell": {"a": 3.672, "c": 14.477}, "sites": [["Hf", "1a", 0, 0, 0], ["Hf", "2g", 0, 0, 0.2577], ["Ni", "1c", 0.5, 0.5, 0], ["Ni", "1d", 0.5, 0.5, 0.5], ["Ni", "2h", 0.5, 0.5, 0.2556], ["Ni", "4i", 0, 0.5, 0.1279], ["Ni", "4i", 0, 0.5, 0.3843], ["Ga", "1b", 0, 0, 0.5]], "relaxed_in": "r²SCAN", "starting_structure": "a calculated one from the Alexandria database"}, "values": {"filled_shells": {"Hf 5d": {"electrons_per_atom": 3.3, "centre_eV": -3.3, "lower_mark_eV": -5.0, "upper_mark_eV": -1.3}, "Ni 3d": {"electrons_per_atom": 8.9, "centre_eV": -2.04, "lower_mark_eV": -3.7, "upper_mark_eV": -0.7}, "Ga 4s": {"electrons_per_atom": 1.3, "centre_eV": -7.46, "lower_mark_eV": -9.7, "upper_mark_eV": -2.3}, "Ga 4p": {"electrons_per_atom": 2.5, "centre_eV": -4.29, "lower_mark_eV": -6.9, "upper_mark_eV": -1.7}}, "states_at_the_fermi_level_per_eV_per_atom": 0.34, "mean_states_per_eV_per_atom_in_ranges_from_the_fermi_level": {"−1.5 to 0 eV": 1.62, "−0.3 to 0 eV": 0.47, "0 to 0.3 eV": 0.16, "0 to 1.5 eV": 0.53}, "shares_at_the_fermi_level_percent": {"Ni 3d": 81, "Hf 5d": 6, "Ga 4p": 2, "Ga 4s": 1, "the rest": 10}, "states_at_the_fermi_level_per_eV_per_atom_of_its_element": {"Hf 5d": 0.11, "Ni 3d": 0.37, "Ga 4s": 0.028, "Ga 4p": 0.13}}, "ground_state": {"method": "r²SCAN", "program": "our DFT code", "energy_above_hull_meV_per_atom": 12, "magnetic_order": "ferromagnetic", "kind_of_order_is_decided_in_this_method": false}, "notes_on_the_results": {"notes": ["Within 1.5 eV of the Fermi level the density of states, per eV and atom and averaged over about 0.1 eV, is highest (2.78) at −1.40 eV. Within 1.5 eV of the Fermi level it is lowest (0.084) at +0.30 eV.", "The remaining notes are on the crystal's structure and ground state.", "The magnetic order is undecided, since the lowest states are too close to rank with confidence. DFT often gives a metal weak moments that the real one lacks, so this one's may not be real."]}, "run_times": {"this_property": ["Our DFT code, r²SCAN single point with density of states (16 atoms, 300 k-points, 1,620-point k-mesh for the density of states, spin-polarised): 64 s on 16 vCPUs (AMD EPYC)."]}}